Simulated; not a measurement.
{"formula": "Li3PaZr2Se6", "space_group": "C2/m", "property": "Bader charges", "method": {"name": "r²SCAN, with Bader's analysis of the density", "program": "our DFT code", "known_error": "In our tests on over 100 crystals, our DFT code's and VASP's mean charges of an element differed by 0.01 e in the median, and by about 0.3 e at most, in perchlorates, where our DFT code's match a calculation with all the electrons."}, "notes": ["A Bader charge is not an oxidation state: in a salt it's usually smaller, and in an alloy it also counts how the atoms share the space.", "Our own script averages the atoms' charges, and gives any maximum of the density on a bond between two like atoms of a non-metal or metalloid to those atoms.", "Electrons between the atoms, as in an electride, count as an atom's unless the density has a maximum there.", "The values leave out spin–orbit coupling.", "The remaining notes are on the crystal's structure and ground state.", "Few compounds of Pa have been made, so a missing competing phase is likelier than usual.", "A partly filled 5f shell has several states in r²SCAN, and a calculation can end in one that is up to 0.1 eV per atom above the lowest, with another gap and another ranking of the magnetic orders. In our tests, r²SCAN's volumes for metals with moments on uranium, plutonium or americium ran from 6% too small to 15% too large.", "The ground state's moments on protactinium are the spins alone, without the orbital moments that spin–orbit coupling brings. The real moments on protactinium, and their order, may be quite different, and in many such metals they vanish.", "DFT can miss strong correlation in the 5f bands of protactinium, so the real states at the Fermi level may be quite different.", "r²SCAN can give a metal moments that are too large, or that the real one lacks, and can choose the wrong order."], "structure": {"cell": {"a": 6.675, "b": 11.563, "c": 7.019, "beta": 108.41}, "sites": [["Li", "2a", 0, 0, 0], ["Li", "4g", 0, 0.3302, 0], ["Pa", "2d", 0, 0.5, 0.5], ["Zr", "4h", 0, 0.1549, 0.5], ["Se", "4i", 0.2474, 0, 0.764], ["Se", "8j", 0.2467, 0.1735, 0.2503]], "relaxed_in": "r²SCAN", "starting_structure": "a calculated one from the Alexandria database"}, "values": {"mean_charges_e": {"Li": 0.91, "Pa": 1.94, "Zr": 1.72, "Se": -1.35}, "mean_basin_volumes_Å3": {"Li": 3.9, "Pa": 20.9, "Zr": 15.3, "Se": 32.3}}, "ground_state": {"method": "r²SCAN", "program": "our DFT code", "energy_above_hull_meV_per_atom": 37, "magnetic_order": "antiferromagnetic"}, "run_times": {"this_property": ["Our DFT code, r²SCAN single point with Bader charges (24 atoms, 180 k-points, spin-polarised): 2.3 min on 16 vCPUs (Intel Xeon)."]}}